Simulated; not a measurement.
{"formula": "As2TeSe2", "space_group": "R3m", "property": "lattice thermal conductivity", "of": {"temperature_K": 300}, "method": {"name": "harmonic phonons by finite displacements in r²SCAN+rVV10", "program": "Our DFT code for the forces and phonopy 4.13 for the interpolation, with our own scripts for the force constants and sums", "known_error": "In our tests of r²SCAN, 11 of 136 crystals with a measured structure had an imaginary mode, and in 7 crystals whose lowest mode was at 20i to 73i cm⁻¹, VASP's lay within 9 cm⁻¹ of it."}, "notes": ["Wavevectors q are in the reciprocal axes of the conventional cell.", "The values leave out spin–orbit coupling.", "The remaining notes are on the crystal's structure and ground state.", "Without spin–orbit coupling, a narrow gap in r²SCAN+rVV10 of a compound of Sb, Te, Hg or Tl can be too wide as well as too narrow.", "With spin–orbit coupling a gap in r²SCAN+rVV10 is usually too narrow, so it needn't be nearer the real one than the gap without."], "caution": "Some of these results are doubtful; see the notes after them.", "structure": {"cell": {"a": 3.866, "c": 28.67}, "sites": [["As", "3a", 0, 0, 0], ["As", "3a", 0, 0, 0.214], ["Te", "3a", 0, 0, 0.3909], ["Se", "3a", 0, 0, 0.6059], ["Se", "3a", 0, 0, 0.8313]], "relaxed_in": "r²SCAN+rVV10", "starting_structure": "a calculated one from the Alexandria database"}, "values": {"conductivity_W_per_m_K": null}, "ground_state": {"method": "r²SCAN+rVV10", "program": "our DFT code", "energy_above_hull_meV_per_atom": 21, "magnetic_order": "none"}, "notes_on_the_results": {"notes": ["No conductivity was calculated, since the Boltzmann equation needs every phonon to be real.", "There are imaginary modes at 2 of the 4 wavevectors that were calculated. The lowest calculated mode is 32i cm⁻¹ at q = (0, 1/2, 1). It has 85% of its kinetic energy on As and 12% on Se. As moves furthest. So the crystal would distort at 0 K, unless zero-point motion prevents it. Heat can make such a structure stable, which harmonic phonons can't show."]}, "run_times": {"this_property": ["Our DFT code, r²SCAN+rVV10 single point (5 atoms, 512 k-points): 24 s on 4 vCPUs (AMD EPYC).", "Our DFT code, r²SCAN+rVV10 single point, 35 runs: from 12 s (5 atoms, 512 k-points) to 36 s (10 atoms, 256 k-points) on 16 vCPUs (AMD EPYC), summing to 14 min.", "Our DFT code, r²SCAN DFPT permittivity and Born charges with their ground state (5 atoms, 432 k-points, 2,000-point k-mesh for the density and further k-points of its own for the field's response): 56 s on 16 vCPUs (AMD EPYC).", "phonopy, phonon spectrum and thermal properties from given force constants (5 atoms): 2 s on 4 vCPUs (AMD EPYC).", "phonopy, phonon density of states from given force constants (5 atoms): 2 s on 4 vCPUs (AMD EPYC).", "Together these used 3.9 vCPU-hours."]}}